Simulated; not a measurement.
{"formula": "Y4Ni3FeO12", "space_group": "P-1", "property": "magnetic ground state among collinear orders", "method": {"name": "r²SCAN+U (U = 2.4 eV on Ni and 2.5 eV on Fe)", "program": "dft", "known_error": "On oxides and halides with a U in our tests, it told rightly whether a magnet has a net moment or is an antiferromagnet in 158 of 184, missed measured ordered moments by 0.3 μB on average, and gave an order to 10 of 11 that really have none. Its competing phases and elements may have used any of our builds. Put on one zero, their energies agreed within 0.13 meV per atom in nine of ten, but about one magnetic run in fifty ended in another state."}, "notes": ["The moments are spins alone, and a site's is that within a sphere whose radius is about 0.4 of its atom's shortest bond.", "A label such as Ni1 counts that element's sites, in the structure's order.", "The polarisation is averaged over about 0.1 eV."], "caution": "Some of these results are doubtful; see the notes after them.", "structure": {"cell": {"a": 5.605, "b": 5.188, "c": 7.441, "alpha": 90.13, "beta": 89.62, "gamma": 90.17}, "sites": [["Y", "2i", 0.0751, 0.5208, 0.2448], ["Y", "2i", 0.4194, 1.0193, 0.7553], ["Ni", "1a", 0, 0, 0], ["Ni", "1b", 0, 0, 0.5], ["Ni", "1e", 0.5, 0.5, 0], ["Fe", "1h", 0.5, 0.5, 0.5], ["O", "2i", 0.0297, 0.8958, 0.751], ["O", "2i", 0.1896, 0.3032, 0.9495], ["O", "2i", 0.3132, 0.8, 0.4483], ["O", "2i", 0.3111, 0.8026, 0.0511], ["O", "2i", 0.1947, 0.3059, 0.5534], ["O", "2i", 0.4702, 0.3977, 0.2499]], "relaxed_in": "r²SCAN+U (U = 2.4 eV on Ni and 2.5 eV on Fe)", "starting_structure": "a guess, made by putting other elements into another crystal's structure, and relaxing or resizing it with learned potentials"}, "values": {"magnetic_order": "ferromagnetic", "kind_of_order_is_decided_in_this_method": true, "net_moment_μB_per_formula_unit": 8.0, "magnetisation_T": 0.43, "site_moments_μB": {"Ni1": 1.21, "Ni2": 1.35, "Ni3": 1.24, "Fe": 3.64, "O1": -0.05, "O2": -0.03, "O3": 0.06, "O4": -0.03, "O5": 0.03, "O6": 0.04}, "spin_polarisation_at_fermi_level_percent": 100, "whole_band_gap_of_the_insulating_spin_eV": 2.62, "list_of_orders": [{"order": "parallel spins", "energy_meV_per_magnetic_atom": 0}, {"order": "spins opposed in none of the Ni1–Ni2 pairs at 3.72 Å, none of the Fe–Ni3 pairs at 3.72 Å, 1/4 of the Ni1–Ni3 pairs at 3.82 Å and none of the Fe–Ni1 pairs at 5.34 Å", "energy_meV_per_magnetic_atom": 18.6}, {"order": "spins opposed in half of the Ni1–Ni2 pairs at 3.72 Å, half of the Fe–Ni3 pairs at 3.72 Å, none of the Ni1–Ni3 pairs at 3.82 Å and half of the Fe–Ni1 pairs at 5.34 Å", "energy_meV_per_magnetic_atom": 24}, {"order": "spins opposed in all of the Ni1–Ni2 pairs at 3.72 Å, all of the Fe–Ni3 pairs at 3.72 Å, all of the Ni1–Ni3 pairs at 3.82 Å and none of the Fe–Ni1 pairs at 5.34 Å (0.8 to 1.2 μB on Ni)", "energy_meV_per_magnetic_atom": 184}]}, "ground_state": {"method": "r²SCAN+U", "program": "dft", "energy_above_hull_meV_per_atom": 4}, "notes_on_the_results": {"notes": ["By their coarse meshes of k-points, the list's energies can be several meV off.", "The crystal's relaxation moved far from the starting structure.", "The pairs that O bridges at over 140° are Fe–O–Ni at 3.72 Å (147°) and 3.82 Å (146°); and Ni–O–Ni at 3.72 Å (146°) and 3.82 Å (146°).", "This is the lowest state found from 36 collinear starts. The list's distances and energies, per Ni or Fe atom, are from rougher runs with fewer k-points, on the structure relaxed from parallel spins. With the two compared states relaxed and with the full k-points, the best other state of short period (spins opposed in half of the Ni1–Ni2 pairs at 3.72 Å, half of Fe–Ni3 at 3.72 Å, none of Ni1–Ni3 at 3.82 Å and half of Fe–Ni1 at 5.34 Å) lies 19.3 meV per Ni or Fe atom higher. An order that turns over less often, as with two layers up and two down, or unevenly, as with one spin in four, lies closer to parallel spins, at +15.9 meV per Ni or Fe atom with the full k-points, but isn't counted as the best other state. The list leaves out further states, from +41 up.", "The electrons with a U may settle in several states, and this is the lowest that a search found in this cell.", "It is a half-metal, with its gap in the minority spin.", "The crystal comes out as a metal with its U, which suits insulators: a U favours moments, and an order of charges or orbitals that would open a gap can be missed."]}}